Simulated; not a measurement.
{"guest": "Al", "face": "Nb(110)", "about": "Al in place of Nb, from the face inwards. That bears on whether it gathers at the face of a growing film of Nb, or is buried in it.", "method": "Plane-wave PAW DFT in VASP 6.6.1, with its usual datasets at 450 eV. rev-vdW-DF2 made the structures, from the proposals of the learned potential PET-MAD. RPBE, BEEF-vdW and r²SCAN+rVV10 are single points on those, with all lengths scaled to each one's own lattice. The face is an ideal one, in a small cell with no other defect, and energies are electronic unless they say otherwise. The slab is Nb48, 11.6 Å thick with its lowest 16 atoms held, in a cell of 0.61 nm² by 25.1 Å. Its k-mesh is 3×3 for structures and 4×4 shifted for energies, which are extrapolated from a Gaussian smearing of 0.2 eV, and have a dipole correction. The slab's runs have no spin, and each state was tested for a magnet from one start in rev-vdW-DF2. Against rev-vdW-DF2's, lengths are +1.2% in RPBE, +0.8% in BEEF-vdW, +0.1% in r²SCAN+rVV10. The guest is counted from solid Al, and the atom that it replaces from solid Nb.", "search": "One Nb atom was replaced in each of 3 of its planes. At each site, PET-MAD relaxed 32 starts up to 1.5 Å off the site, and DFT the lowest one or two that stayed within 2.4 Å of it and left the other atoms on theirs. Any structure in which whole planes of the film had slid was set aside, even if lower, since these values are for the unfaulted film. The guest may be lower between the atoms, on top of the face, or where a neighbour has filled the site, none of which is sought here, and nor is any barrier.", "known_errors": ["Our check against measurements, mostly quoted ones, had only lone atoms in pure metals, with no halogen and only two on a lattice site. It added the interstitials' zero-point energies. For the deepest H's energy against the enthalpy of solution in the bulk, in 14 cases (H), rev-vdW-DF2 was off by a mean 0.11 eV (24% of their mean size), and by 21% in the changes between them, which met our mark. The first figure is 42% in RPBE, 52% in BEEF-vdW and 23% in r²SCAN+rVV10. For the face's state against the deepest, beside the enthalpy of segregation, in 15 cases (C, S, Si and H), rev-vdW-DF2 was off by a mean 0.29 eV (23% of their mean size), and by 56% in the changes between them, which missed our mark. The first figure is 25% in RPBE, 25% in BEEF-vdW and 30% in r²SCAN+rVV10. Those on a lattice site were off by 0.70 eV (50%) and 0.75 eV (79%), against measurements that we had marked beforehand as weak.", "In random samples, the differences between a case's states and tops moved by a mean 0.01 eV (1% of their mean size) and at most 0.10 eV, in 174 cases, with two more k-points each way in rev-vdW-DF2. Lone atoms' formation energies then moved by a mean 0.01 eV (1% of their mean size) and at most 0.14 eV, in 171 cases. The Bader charges' grid wasn't tested.", "Our DFT code, a second code with its own datasets, differed on the energies between states and tops by a mean 0.02 eV (1% of their mean size) and at most 0.14 eV, in 122 cases, and in r²SCAN+rVV10 by a mean 0.02 eV (1% of their mean size) and at most 0.15 eV, in 122 cases. It didn't repeat the formation energies.", "On lattice sites, a larger slab moved those differences in rev-vdW-DF2 by a mean 0.11 eV (13% of their mean size) and at most 0.53 eV, in 18 cases, and the formation energies by a mean 0.09 eV (5% of their mean size) and at most 0.59 eV, in 20 cases.", "Between the atoms, a larger slab moved those differences in rev-vdW-DF2 by a mean 0.08 eV (4% of their mean size) and at most 0.37 eV, in 9 cases, and the formation energies by a mean 0.05 eV (4% of their mean size) and at most 0.20 eV, in 9 cases.", "With three times the starts, on the same potential, 1 of 119 states and 1 of 15 tops were new or over 0.05 eV lower."], "sites": [{"site_under_the_outermost_atoms_Å": 0.0, "the_guest_lies": "in the site", "formation_energy_eV": {"rev-vdW-DF2": -0.94, "RPBE": -0.94, "BEEF-vdW": -0.94, "r²SCAN+rVV10": -1.09, "range": "0.15 eV, 15% of their mean size", "signs": "agree"}, "energy_over_that_at_4.6_Å_eV": {"rev-vdW-DF2": -0.26, "RPBE": -0.25, "BEEF-vdW": -0.24, "r²SCAN+rVV10": -0.26, "range": "0.02 eV, 8% of their mean size", "signs": "agree"}, "in_rev-vdW-DF2": {"move_off_the_site_Å": 0.03, "height_over_the_clean_face's_outermost_atoms_Å": 0.03, "nearest_neighbours_Å": {"Nb": [2.83, 2.83, 2.95, 2.95, 2.95, 2.95, 3.18, 3.19, 3.21, 3.22]}, "bader_charge_e": -0.16, "largest_move_of_a_film_atom_Å": 0.11, "it_and_its_neighbours_Å": "Al 0.00 0.00 0.03; Nb -1.36 0.96 -2.26; Nb 1.36 -0.96 -2.26; Nb -2.77 -1.00 -0.02; Nb -0.02 -2.95 -0.02; Nb 0.02 2.95 -0.02; Nb 2.78 1.00 -0.02; Nb -2.60 1.84 -0.01; Nb 2.60 -1.84 -0.01; Nb -1.34 -1.89 -2.20; Nb 1.34 1.89 -2.20"}}, {"site_under_the_outermost_atoms_Å": 2.2, "the_guest_lies": "in the site", "formation_energy_eV": {"rev-vdW-DF2": -0.42, "RPBE": -0.44, "BEEF-vdW": -0.44, "r²SCAN+rVV10": -0.58, "range": "0.16 eV, 34% of their mean size", "signs": "agree"}, "energy_over_that_at_4.6_Å_eV": {"rev-vdW-DF2": 0.27, "RPBE": 0.25, "BEEF-vdW": 0.26, "r²SCAN+rVV10": 0.24, "range": "0.03 eV, 12% of their mean size", "signs": "agree"}, "in_rev-vdW-DF2": {"move_off_the_site_Å": 0.02, "height_over_the_clean_face's_outermost_atoms_Å": -2.27, "nearest_neighbours_Å": {"Nb": [2.83, 2.83, 2.85, 2.85, 2.85, 2.85, 2.86, 2.87, 3.13, 3.14, 3.23, 3.23, 3.23, 3.23]}, "bader_charge_e": 0.09, "largest_move_of_a_film_atom_Å": 0.12, "it_and_its_neighbours_Å": "Al 0.00 0.00 -2.27; Nb -1.36 0.96 0.02; Nb 1.36 -0.96 0.02; Nb 2.69 0.93 -2.25; Nb 0.02 -2.85 -2.25; Nb -0.02 2.85 -2.24; Nb -2.69 -0.93 -2.25; Nb 1.35 -0.95 -4.61; Nb -1.35 0.96 -4.61; Nb 1.28 1.82 -0.06; Nb -1.29 -1.82 -0.06; Nb 1.32 1.87 -4.54; Nb 2.63 -1.86 -2.26; Nb -1.32 -1.86 -4.54; Nb -2.63 1.86 -2.26"}}, {"site_under_the_outermost_atoms_Å": 4.6, "the_guest_lies": "in the site", "formation_energy_eV": {"rev-vdW-DF2": -0.68, "RPBE": -0.69, "BEEF-vdW": -0.7, "r²SCAN+rVV10": -0.82, "range": "0.14 eV, 19% of their mean size", "signs": "agree"}, "in_rev-vdW-DF2": {"move_off_the_site_Å": 0.01, "height_over_the_clean_face's_outermost_atoms_Å": -4.56, "nearest_neighbours_Å": {"Nb": [2.86, 2.86, 2.86, 2.86, 2.87, 2.87, 2.88, 2.88, 3.22, 3.22, 3.23, 3.24, 3.27, 3.27]}, "bader_charge_e": -0.08, "largest_move_of_a_film_atom_Å": 0.07, "it_and_its_neighbours_Å": "Al 0.00 0.00 -4.56; Nb -1.35 0.95 -2.23; Nb 1.35 -0.96 -2.23; Nb 2.70 0.95 -4.59; Nb -0.01 2.86 -4.59; Nb 0.01 -2.87 -4.59; Nb -2.70 -0.95 -4.59; Nb 1.34 -0.95 -6.93; Nb -1.35 0.95 -6.93; Nb 2.63 -1.86 -4.59; Nb -2.63 1.86 -4.59; Nb 1.33 1.88 -2.29; Nb -1.33 -1.88 -2.29; Nb 1.33 1.88 -6.88; Nb -1.33 -1.88 -6.88"}}], "run_times": ["rev-vdW-DF2 single points on a crystal at several volumes in VASP, 2 runs (1 atoms): 364 to 382 s each on 16 vCPUs (AMD EPYC).", "RPBE single points on a crystal at several volumes in VASP, 2 runs (1 atoms): 19 to 25 s each on 16 vCPUs (AMD EPYC, Intel Xeon).", "BEEF-vdW single points on a crystal at several volumes in VASP, 2 runs (1 atoms): 347 to 380 s each on 16 vCPUs (AMD EPYC).", "r²SCAN+rVV10 single points on a crystal at several volumes in VASP, 2 runs (1 atoms): 96 to 100 s each on 16 vCPUs (AMD EPYC).", "a search with the learned potential PET-MAD, 4 runs (48 atoms): 29 to 98 s each on 16 vCPUs (AMD EPYC).", "rev-vdW-DF2 relaxation of a slab in VASP, with the learned potential PET-MAD choosing the steps, 5 runs (48 atoms): 1,000 to 2,331 s each on 16 vCPUs (AMD EPYC).", "rev-vdW-DF2 single point on a slab in VASP, with Bader's charges by critic2, 4 runs (48 atoms): 798 to 1,199 s each on 16 vCPUs (AMD EPYC, Intel Xeon).", "RPBE, BEEF-vdW and r²SCAN+rVV10 single points on a slab in VASP, 4 runs (48 atoms): 2,663 to 4,512 s each on 16 vCPUs (AMD EPYC).", "rev-vdW-DF2 test for spin in VASP, 4 runs (48 atoms): 1,740 to 3,082 s each on 16 vCPUs (AMD EPYC, Intel Xeon)."]}